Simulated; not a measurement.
{"formula": "La2RhPtSi4", "space_group": "Amm2", "property": "magnetic ground state among collinear orders", "method": {"name": "r²SCAN", "program": "dft", "known_error": "On metals with no moment on V to Ni or in an f shell in our tests, it told rightly whether a magnet has a net moment or is an antiferromagnet in 4 of 7, gave moments to 7 of 18 that have no magnetic order, and made weak magnets' moments several times too large. Its competing phases and elements may have used any of our builds. Put on one zero, their energies agreed within 0.13 meV per atom in nine of ten, but about one magnetic run in fifty ended in another state."}, "notes": ["The moments are spins alone, and a site's is that within a sphere whose radius is about 0.4 of its atom's shortest bond.", "The values with spin–orbit coupling rest on a further run, with no atom moved and the spins started along c. All the others leave it out.", "The polarisation is averaged over about 0.1 eV.", "The magnetic orders were compared without spin–orbit coupling, which is strong on Rh, and can change which is lowest."], "caution": "Some of these results are doubtful; see the notes after them.", "values": {"magnetic_order": "ferromagnetic", "kind_of_order_is_decided_in_this_method": false, "net_moment_μB_per_formula_unit": 0.72, "magnetisation_T": 0.054, "site_moments_μB": {"Rh": 0.37, "Pt": 0.16}, "spin_polarisation_at_fermi_level_percent": 15, "with_spin_orbit": {"sizes_of_spin_moments_μB": {"Rh": 0.32}, "net_spin_moment_μB_per_formula_unit": 0.61}, "without_it_on_the_same_k_points": {"sizes_of_spin_moments_μB": {"Rh": 0.33}, "net_spin_moment_μB_per_formula_unit": 0.64}, "list_of_orders": [{"order": "parallel spins", "energy_meV_per_magnetic_atom": 0}, {"order": "spins opposed in all of the Pt–Rh pairs at 8.83 Å", "energy_meV_per_magnetic_atom": 1.4}, {"order": "no moments", "energy_meV_per_magnetic_atom": 18.7}]}, "structure": {"cell": {"a": 4.165, "b": 4.268, "c": 17.27}, "sites": [["La", "2a", 0, 0, 0], ["La", "2b", 0.5, 0, 0.2017], ["Rh", "2a", 0, 0, 0.3497], ["Pt", "2b", 0.5, 0, 0.8521], ["Si", "2a", 0, 0, 0.6365], ["Si", "2a", 0, 0, 0.779], ["Si", "2b", 0.5, 0, 0.4221], ["Si", "2b", 0.5, 0, 0.5647]], "relaxed_in": "r²SCAN", "starting_structure": "a calculated one from the Open Quantum Materials Database"}, "ground_state": {"method": "r²SCAN", "program": "dft", "energy_above_hull_meV_per_atom": 85}, "notes_on_the_results": {"notes": ["By their coarse meshes of k-points, the list's energies can be several meV off.", "The magnetic order is undecided, since the lowest states are too close to rank with confidence. One of them has opposed spins and no net moment, and the values are for another. DFT often gives a metal weak moments that the real one lacks, so this one's may not be real.", "This is the lowest state found from nine collinear starts. The list's distances and energies, per Rh, are from rougher runs with fewer k-points, on the structure relaxed from parallel spins. With the two compared states relaxed and with the full k-points, the best other state lies 1.3 meV per Rh higher."]}}